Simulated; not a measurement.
{"formula": "CaCuN", "space_group": "P4_2/mmc", "property": "point defect", "of": {"defect": "interstitial H"}, "method": {"name": "r²SCAN supercell at one k-point, searched from several starting structures in PBEsol, corrected for its size, and set against HSE06's band edges", "program": "VASP 6.6.1, with our DFT code for the band edges and the permittivity, and pydefect 0.10.1 for the correction", "known_error": "Hydrogen's levels were 0.07 eV from measured ones on average in eight semiconductors; formation energies were 0.5 eV off for Schottky and Frenkel pairs, nearly all in halides, and a like calculation of neutral oxygen vacancies was 0.8 eV off."}, "notes": ["H₂ and N₂ are taken as no richer than at 1000 K and 1 bar, and all else is at 0 K.", "Only its likeliest places were calculated, so a lower one may have been missed. Only the nearest neighbours are listed, so longer bonds may be left out."], "caution": "Some of these results are doubtful; see the notes after them.", "values": {"host_band_gap_eV": 1.38, "stable_charges": [1, -1], "transition_levels": [{"charges": "+1/-1", "above_valence_band_eV": 1.02, "below_conduction_band_eV": 0.36}], "formation_energy_with_fermi_level_at_valence_band_top_eV": {"+1": 0.4, "-1": 2.45}, "formation_energy_with_fermi_level_in_mid_gap_eV": 1.09, "growth_for_these_energies": {"favours_the_defect": "most", "chemical_potentials_from_elements_at_0_K_eV": {"H": -0.86}, "in_equilibrium_with": ["elemental Cu", "N₂ gas at 1000 K and 1 bar", "solid Ca₂NH from the Materials Project"]}}, "structure": {"cell": {"a": 3.667, "c": 6.755}, "sites": [["Ca", "2e", 0, 0, 0.25], ["Cu", "2b", 0.5, 0.5, 0], ["N", "2c", 0, 0.5, 0]], "relaxed_in": "r²SCAN", "starting_structure": "a calculated one from the Alexandria database"}, "ground_state": {"method": "r²SCAN", "program": "our DFT code", "energy_above_hull_meV_per_atom": 0, "magnetic_order": "none"}, "notes_on_the_results": {"notes": ["Charges from +1 to −1 were calculated, in a supercell of 48 atoms whose images lie 10.0 Å apart. There, at one mean-value k-point, away from Γ, VASP relaxed eleven defect structures with PBEsol, and then, with r²SCAN, the best at each charge that the defect held. A relaxation stops, often at its first step in the second functional, once it is predicted to gain under 4 meV more in the first or 8 meV in the second, and that gain is counted. One that runs out of steps may have up to 50 meV left. The size correction (after Kumagai and Oba) uses a static permittivity of 12.2 to 17.6 by axis, from our DFT code's perturbation theory with r²SCAN. That functional gives this crystal a direct gap of only 0.51 eV, so the permittivity is a rough one, from a coarse k-mesh that avoids the points of high symmetry.", "Aligned by the mean electrostatic potential, HSE06's valence-band top lies 0.73 eV below r²SCAN's, and its conduction-band bottom 0.15 eV above r²SCAN's, whose gap is 0.50 eV with the supercell's settings. Unless it is said below, a deep level stays put while those edges move, so its depth changes by that edge's shift.", "The level (+1/−1) takes more than one electron at once (negative U), and there the charge 0 lies 0.35 eV higher by a hydrogen-like estimate.", "At a charge of +1, it has 1 N at 1.05 Å. At a charge of −1, it has 2 Cu at 1.80 Å and 4 Ca at 2.43 Å.", "From H₂ gas at 1000 K and 1 bar, whatever else that would form, H⁺ costs 0.25 eV with the Fermi level at the valence-band top.", "The remaining notes are on the crystal's structure and ground state.", "In r²SCAN, a gap as narrow as this crystal's is often half the real one, or less."]}, "run_times": {"this_property": ["Our DFT code, r²SCAN single point (6 atoms, 100 k-points): 5 s on 4 vCPUs (Intel Xeon).", "Our DFT code, HSE06 single point with band energies (6 atoms, 216 k-points, bands at 2 k-points): 54 s on 16 vCPUs (Intel Xeon).", "Our DFT code, r²SCAN single point with band energies (6 atoms, 216 k-points, bands at 4 k-points): 5 s on 4 vCPUs (Intel Xeon).", "Our DFT code, r²SCAN DFPT permittivity and Born charges with their ground state (6 atoms, 108 k-points): 2.1 min on 4 vCPUs (Intel Xeon).", "Our DFT code, r²SCAN DFPT Γ-point phonons with their ground state (6 atoms, 108 k-points): 4.4 min on 4 vCPUs (Intel Xeon).", "pydefect, finite-size charge corrections, 11 runs: 1 to 3 s each on 4 vCPUs (AMD EPYC), summing to 26 s.", "Its runs, timed or not, include those on the perfect crystal, and any on an element, but not those behind its hull of competing phases."]}}